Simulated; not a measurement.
{"formula": "CoNiCu", "space_group": "P4/nmm", "property": "magnetocrystalline anisotropy and orbital moments", "method": {"name": "r²SCAN with spin–orbit coupling, in the projected form, by second variation, summed by tetrahedra", "program": "dft", "known_error": "On 20 ferromagnetic metals in our tests, given their measured structures and orders, it had the measured easy direction for 16 and the anisotropy constant within a factor of two for 10, but another order can reverse its sign. r²SCAN has no unique form for spins that can tilt. On 60 random magnets with small cells, in the DFT code but with smearing, older PAW data and coarser k-meshes, the spin–orbit part in its multicollinear form, which we trust less, differed from the projected form's by a median of 21%, and had the other sign for 6. In the projected form, second variation came within 10% of self-consistent runs for 56 of the 58 of those that had both."}, "notes": ["These values belong to the calculated collinear order, which may well not be the real one, and another order would have others.", "The anisotropy is for 0 K, and includes the dipolar energy. We haven't tested the orbital moments against measurements.", "The remaining notes are on the crystal's structure and ground state.", "r²SCAN puts the magnetic metals Cr, Fe and Co too low in energy beside many of their compounds, so one that has been made can seem unstable, most of all where that element is among its competing phases.", "r²SCAN can give a metal moments that are too large, or that the real one lacks, and can choose the wrong order."], "caution": "The crystal's structure or ground state is in some doubt; see the notes after the results.", "values": {"anisotropy_constant_MJ_per_m3": -0.57, "anisotropy_energy_meV_per_magnetic_atom": -0.058, "easy_plane_at_right_angles_to": "c", "direction_is_clear_of_the_k_point_error": true, "field_that_turns_it_out_of_the_plane_T": 1.7, "spin_magnetisation_T": 0.87, "orbital_moments_μB": {"spins along c": {"Co": 0.08, "Ni": 0.039}, "spins along a": {"Co": 0.076, "Ni": 0.044}}}, "structure": {"origin_choice": 2, "cell": {"a": 2.495, "c": 10.472}, "sites": [["Co", "2c", 0.25, 0.25, 0.0824], ["Ni", "2c", 0.25, 0.25, 0.7562], ["Cu", "2c", 0.25, 0.25, 0.4138]], "relaxed_in": "r²SCAN", "starting_structure": "a calculated one from the Alexandria database"}, "ground_state": {"method": "r²SCAN", "program": "dft", "energy_above_hull_meV_per_atom": 36, "magnetic_order": "ferromagnetic", "kind_of_order_is_decided_in_this_method": false}, "notes_on_the_results": {"notes": ["Spin–orbit coupling is added to the collinear state by second variation. In r²SCAN the spin moments within atomic spheres are Co 1.99, Ni 0.63 μB. The magnetic atoms are taken to be those of Co and Ni.", "The spins lie in the plane at right angles to c. Along c they cost 0.058 meV per magnetic atom more, so K = −0.57 MJ/m³, to within about 0.03 from the k-points and how they are summed.", "In meV per magnetic atom, the energy along a less that along c is made of −0.0273 from spin–orbit coupling in second variation with smearing, −0.0047 from removing the smearing and −0.0261 from the dipolar fields between the atoms (without a sample's shape). Half the change in each element's spin–orbit energy is Co +0.0327, Ni −0.0698, Cu +0.0098. That splits what two elements cause together equally between them, and would add up to the first part if second order were exact.", "Orbital moments are means over a site's atoms, projected on orthogonalised (Löwdin) atomic orbitals, in second variation, and positive where parallel to the atom's spin.", "As a magnet it has no easy axis, and so no magnetic hardness.", "The dipolar part is summed over the spin density of the run without spin–orbit coupling. It leaves out each atom's field on itself, taking an atom to be all the points that lie nearest to it. With touching spheres as the atoms, it would be −0.0260 meV per magnetic atom, in place of −0.0261.", "In its projected form, r²SCAN sees the spin density only along the direction that is being tested, so a tilt of the spins away from that direction has no exchange field.", "The finest k-mesh has 5,184 points. The directions' energies are summed on it by tetrahedra, which have no smearing but converge more slowly with the k-mesh. The density, the spin and orbital moments and the elements' shares have a Gaussian smearing of 0.1 eV. The PAW data and the cutoff, of 561 eV, are the defaults of the DFT code.", "The remaining notes are on the crystal's structure and ground state.", "The magnetic order is undecided, since the lowest states are too close to rank with confidence."]}, "run_times": {"this_property": ["r²SCAN single point (6 atoms, 648 k-points, spin-polarised): 20 s on 4 vCPUs (Intel Xeon).", "NumPy and SciPy, dipolar sum over the spin density: 3 s on 4 vCPUs (Intel Xeon).", "r²SCAN single point with force-theorem magnetic anisotropy, continued from the converged state (6 atoms, 648 k-points, 5,184-point k-mesh for the non-self-consistent bands, spin-polarised): 2.5 min on 4 vCPUs (Intel Xeon).", "Together these used 12 vCPU-minutes."]}}